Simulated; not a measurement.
{"formula": "FeCr2Te4", "space_group": "C2/m", "property": "magnetocrystalline anisotropy and orbital moments", "method": {"name": "r²SCAN with spin–orbit coupling, in the projected form, by second variation, summed by tetrahedra, without the spins' canting", "program": "dft", "known_error": "On 20 ferromagnetic metals in our tests, given their measured structures and orders, it had the measured easy direction for 16 and the anisotropy constant within a factor of two for 10, but another order can reverse its sign. r²SCAN has no unique form for spins that can tilt. On 60 random magnets with small cells, in the DFT code but with smearing, older PAW data and coarser k-meshes, the spin–orbit part in its multicollinear form, which we trust less, differed from the projected form's by a median of 21%, and had the other sign for 6."}, "notes": ["These values belong to the calculated collinear order, which may well not be the real one, and another order would have others.", "The anisotropy is for 0 K, and includes the dipolar energy. We haven't tested the orbital moments against measurements.", "An element's sites are numbered as they come in the structure.", "The remaining notes are on the crystal's structure and ground state.", "r²SCAN can give a metal moments that are too large, or that the real one lacks, and can choose the wrong order."], "caution": "Some of these results are doubtful; see the notes after them.", "values": {"anisotropy_constant_MJ_per_m3": 0.45, "anisotropy_energy_meV_per_magnetic_atom": 0.16, "easy_axis": "b", "hard_axis": "[0.13 0 1]", "direction_is_clear_of_the_k_point_error": false, "spin_magnetisation_T": 0.66, "orbital_moments_μB": {"spins along b": {"Fe": 0.111, "Cr": 0.025, "Te1": 0.021, "Te2": 0.021}, "spins along [1 0 0.59]": {"Fe": 0.103, "Cr": 0.024, "Te1": 0.024, "Te2": 0.019}}}, "structure": {"cell": {"a": 13.921, "b": 4.091, "c": 6.973, "beta": 120.54}, "sites": [["Fe", "2a", 0, 0, 0], ["Cr", "4i", 0.2518, 0, 0.2612], ["Te", "4i", 0.1256, 0, 0.4597], ["Te", "4i", 0.3718, 0, 0.0381]], "relaxed_in": "r²SCAN", "starting_structure": "a calculated one from the Materials Cloud three-dimensional crystals database, as copied in the data set Massive Atomic Diversity"}, "ground_state": {"method": "r²SCAN", "program": "dft", "energy_above_hull_meV_per_atom": 52, "magnetic_order": "ferromagnetic"}, "notes_on_the_results": {"notes": ["Spin–orbit coupling is added to the collinear state by second variation. In r²SCAN the spin moments within atomic spheres are Fe 3.22, Cr 3.27, Te1 −0.13, Te2 −0.09 μB. The magnetic atoms are taken to be those of Fe and Cr.", "The easiest direction comes out as b. Spins along [1 0 0.59] cost 0.162 meV per magnetic atom more, and along [0.13 0 1], the hardest, 0.511. The barrier between the first two is K = 0.45 MJ/m³, to within about 0.27 from the k-points and how they are summed. K is too near its error, so which direction is easier isn't settled.", "In meV per magnetic atom, the energy along [1 0 0.59] less that along b is made of −0.019 from spin–orbit coupling in second variation with smearing, +0.194 from removing the smearing and −0.013 from the dipolar fields between the atoms (without a sample's shape). Half the change in each element's spin–orbit energy is Fe +0.146, Cr −0.022, Te −0.414. That splits what two elements cause together equally between them, and would add up to the first part if second order were exact. Here the shares add up to −0.289, which is far from it, so they are at best a rough guide to which element causes the anisotropy.", "Orbital moments are means over a site's atoms, projected on orthogonalised (Löwdin) atomic orbitals, in second variation, and positive where parallel to the atom's spin.", "The anisotropy field 2|K|/M would be 1.72 T and the hardness 1.14, but no field, magnetic hardness or energy product is given as a value, since K's sign isn't settled.", "The elements' parts add up to far more than the first part, as second order isn't enough, so second variation may be far off a self-consistent result.", "The dipolar part is summed over the spin density of the run without spin–orbit coupling. It leaves out each atom's field on itself, taking an atom to be all the points that lie nearest to it. With touching spheres as the atoms, it would be −0.012 meV per magnetic atom, in place of −0.013.", "In its projected form, r²SCAN sees the spin density only along the direction that is being tested, so a tilt of the spins away from that direction has no exchange field. Symmetry lets the spins cant when they lie along some of these directions. The projected form leaves out the energy of that canting, which can exceed the whole anisotropy, and reverse its sign.", "By the DFT code's own check, second variation's spin–orbit part may be off even in sign, through terms of higher order in the coupling or too coarse a k-mesh.", "The finest k-mesh has 6,480 points. The directions' energies are summed on it by tetrahedra, which have no smearing but converge more slowly with the k-mesh. The density, the spin and orbital moments and the elements' shares have a Gaussian smearing of 0.1 eV. The PAW data and the cutoff, of 561 eV, are the defaults of the DFT code."]}, "run_times": {"this_property": ["r²SCAN single point (7 atoms, 240 k-points, spin-polarised): 29 s on 8 vCPUs (Intel Xeon).", "NumPy and SciPy, dipolar sum over the spin density: 4 s on 8 vCPUs (Intel Xeon).", "r²SCAN single point with force-theorem magnetic anisotropy, continued from the converged state, 2 runs (7 atoms, 240 k-points, spin-polarised): 3.9 min (1,920-point k-mesh for the non-self-consistent bands) and 6.9 min (6,480-point k-mesh for the non-self-consistent bands) on 8 vCPUs (Intel Xeon).", "Together these used 90 vCPU-minutes."]}}